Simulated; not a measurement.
{"formula": "NiTa2O6", "space_group": "P4_2/mnm", "property": "magnetic ground state among collinear orders", "method": {"name": "r²SCAN+U (U = 2.4 eV on Ni)", "program": "dft", "known_error": "On oxides and halides with a U in our tests, it told rightly whether a magnet has a net moment or is an antiferromagnet in 158 of 184, missed measured ordered moments by 0.3 μB on average, and gave an order to 10 of 11 that really have none."}, "notes": ["The moments are spins alone, and a site's is that within a sphere whose radius is about 0.4 of its atom's shortest bond.", "A label such as O2 counts that element's sites, in the structure's order.", "The values with spin–orbit coupling rest on a further run, with no atom moved and the spins started along c. All the others leave it out.", "In our tests on oxides of divalent Mn or Ni, the gap in r²SCAN with a U was mostly too narrow, by up to 1.8 eV."], "caution": "Some of these results are doubtful; see the notes after them.", "structure": {"cell": {"a": 4.73, "c": 9.114}, "sites": [["Ni", "2a", 0, 0, 0], ["Ta", "4e", 0, 0, 0.3314], ["O", "4f", 0.31, 0.31, 0], ["O", "8j", 0.2971, 0.2971, 0.3255]], "relaxed_in": "r²SCAN+U (U = 2.4 eV on Ni)", "starting_structure": "a measured one from the Crystallography Open Database"}, "values": {"magnetic_order": "antiferromagnetic", "kind_of_order_is_decided_in_this_method": true, "net_moment_μB_per_formula_unit": 0.0, "site_moments_μB": {"Ni": [1.71, -1.71], "O2": [0.03, -0.03]}, "with_spin_orbit": {"sizes_of_spin_moments_μB": {"Ni": 1.71}}, "without_it_on_the_same_k_points": {"sizes_of_spin_moments_μB": {"Ni": 1.71}}, "list_of_orders": [{"order": "the ground state's order (spins opposed in half of the Ni–Ni pairs at 4.73 Å and half at 5.65 Å)", "energy_meV_per_magnetic_atom": -3.8}, {"order": "parallel spins", "energy_meV_per_magnetic_atom": 0}, {"order": "spins opposed in all of the Ni–Ni pairs at 4.73 Å and half at 5.65 Å", "energy_meV_per_magnetic_atom": 0.1}, {"order": "spins opposed in none of the Ni–Ni pairs at 4.73 Å and half at 5.65 Å", "energy_meV_per_magnetic_atom": 0.1}]}, "measured": ["The measured magnetic order is antiferromagnetic, k = (1/4, −1/4, 1/2), at 2 K, by neutron diffraction, on a powder (Law et al., arXiv:1401.2401, 2014).", "The measured ordered moment of its Ni atoms is 1.93 μB, at 2 K, by neutron diffraction, on a powder (Law et al., arXiv:1401.2401, 2014).", "A real order can be non-collinear, or repeat over a longer distance than any of the few arrangements that are calculated.", "An ordered moment that is measured by neutrons includes the orbital part, and in an antiferromagnet is lowered by zero-point fluctuations of the spins, while a calculated one is the spin within a sphere."], "ground_state": {"method": "r²SCAN+U", "program": "dft", "energy_above_hull_meV_per_atom": 0}, "notes_on_the_results": {"notes": ["By their coarse meshes of k-points, the list's energies can be several meV off.", "Spins are opposed in half of the Ni–Ni pairs at 4.73 Å and in half at 5.65 Å. The spins form (100) layers 2.4 Å apart, two up and two down.", "This is the lowest state found from six collinear starts. The list's distances and energies, per Ni, are from rougher runs with fewer k-points, on the structure relaxed from parallel spins. With the full k-points, and relaxed only where that promised a gain, this state lies 3.8 meV per Ni below parallel spins. The list leaves out further states, from +0.2 up."]}}